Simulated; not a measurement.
{"formula": "C19H12O2S", "space_group": "P-1", "property": "Bader charges", "method": {"name": "r²SCAN+rVV10, with Bader's analysis of the density", "program": "our DFT code", "known_error": "In our tests on over 100 crystals, our DFT code's and VASP's mean charges of an element differed by 0.01 e in the median, and by about 0.3 e at most, in perchlorates, where our DFT code's match a calculation with all the electrons."}, "notes": ["Sites are numbered by element in the order of the structure's list, and are given only where an element's atoms differ by 0.05 e or more.", "A Bader charge is not an oxidation state: in a salt it's usually smaller, and in an alloy it also counts how the atoms share the space.", "Our own script averages the atoms' charges, and gives any maximum of the density on a bond between two like atoms of a non-metal or metalloid to those atoms."], "caution": "The crystal's structure or ground state is in some doubt; see the notes after the results.", "structure": {"cell": {"a": 5.997, "b": 7.34, "c": 15.32, "alpha": 97.71, "beta": 99.57, "gamma": 95.76}, "sites": [["C", "2i", 0.0036, 0.0986, 0.2852], ["C", "2i", 0.014, 0.5398, 0.2053], ["C", "2i", 0.0252, 0.0108, 0.1317], ["C", "2i", 0.0603, 0.1812, 0.38], ["C", "2i", 0.0741, 0.3107, 0.5616], ["C", "2i", 0.0844, 0.6276, 0.2939], ["C", "2i", 0.087, 0.3827, 0.6556], ["C", "2i", 0.1285, 0.101, 0.2171], ["C", "2i", 0.127, 0.7928, 0.49], ["C", "2i", 0.1292, 0.8555, 0.5792], ["C", "2i", 0.1965, 0.0808, 0.8854], ["C", "2i", 0.2125, 0.5365, 0.8137], ["C", "2i", 0.2202, 0.9929, 0.732], ["C", "2i", 0.2421, 0.6589, 0.9782], ["C", "2i", 0.2597, 0.2786, 0.4305], ["C", "2i", 0.2641, 0.3414, 0.5204], ["C", "2i", 0.312, 0.9736, 0.6472], ["C", "2i", 0.3221, 0.083, 0.8164], ["C", "2i", 0.3518, 0.6303, 0.8968], ["H", "2i", 0.0602, 0.6688, 0.9621], ["H", "2i", 0.1205, 0.0146, 0.0776], ["H", "2i", 0.1259, 0.5307, 0.1567], ["H", "2i", 0.2534, 0.7002, 0.3199], ["H", "2i", 0.2669, 0.5411, 1.0142], ["H", "2i", 0.275, 0.8277, 0.4604], ["H", "2i", 0.2708, 0.1509, 0.9526], ["H", "2i", 0.3001, 0.1725, 0.228], ["H", "2i", 0.3287, 0.7842, 0.0218], ["H", "2i", 0.4103, 0.3028, 0.4013], ["H", "2i", 0.4217, 0.4149, 0.5604], ["H", "2i", 0.4948, 0.1534, 0.8278], ["O", "2i", 0.4428, 0.3205, 0.0982], ["O", "2i", 0.4955, 0.0434, 0.6355], ["S", "2i", 0.3369, 0.4999, 0.7199]], "relaxed_in": "r²SCAN+rVV10", "starting_structure": "a measured one from the Crystallography Open Database"}, "values": {"mean_charges_e": {"C": 0.07, "H": 0.07, "O": -1.2, "S": 0.25}, "charges_of_unlike_sites_e": {"C1": -0.02, "C2": 0.0, "C3": -0.04, "C4": -0.02, "C5": 0.03, "C6": 0.01, "C7": -0.23, "C8": 0.0, "C9": -0.02, "C10": -0.05, "C11": -0.04, "C12": -0.23, "C13": -0.05, "C14": -0.06, "C15": 0.01, "C16": -0.03, "C17": 1.04, "C18": -0.02, "C19": 1.02, "H1": 0.04, "H2": 0.06, "H3": 0.09, "H4": 0.12, "H5": 0.07, "H6": 0.11, "H7": 0.08, "H8": 0.08, "H9": 0.04, "H10": 0.06, "H11": 0.05, "H12": 0.06}, "mean_basin_volumes_Å3": {"C": 10.1, "H": 6.3, "O": 17.9, "S": 23.5}}, "ground_state": {"method": "r²SCAN+rVV10", "program": "our DFT code", "energy_above_hull_meV_per_atom": 194, "magnetic_order": "none"}, "notes_on_the_results": {"notes": ["The remaining notes are on the crystal's structure and ground state.", "Its volume ends 7% smaller than in the measured structure from which it began. The calculation leaves out thermal and zero-point expansion.", "In our tests on crystals of molecules, so narrow a gap in r²SCAN+rVV10 was typically 25 to 40% narrower than HSE06's, which may itself be too narrow."]}, "run_times": {"this_property": ["Our DFT code, r²SCAN+rVV10 single point with Bader charges (68 atoms, 70 k-points): 34 s on 16 vCPUs (AMD EPYC)."]}}